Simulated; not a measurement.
{"material": "amorphous Si₉₁Al₉ oxide", "family": "silicate glasses and oxynitrides", "design": {"base": "Si", "second": "Al", "second_percent": 9, "third": null, "third_percent": 0, "fourth": null, "fourth_percent": 0, "nitrogen": 0}, "nominal_atomic_percent": {"Al": 3.05, "O": 66.16, "Si": 30.8}, "method": "One cell of this glass, which learned potentials quenched from the melt and DFT then relaxed. One cell's values scatter about the glass's. Springs kept the hot anions from pairing. So fast a quench leaves more disorder than a real glass has, and the composition may really crystallise or unmix. VASP then calculated the cells in r²SCAN+rVV10 at one k-point, without spin. A cell counts as relaxed if no force is over 0.15 eV/Å. A learned potential proposes how the ions follow a strain or a field, and directions in which it slides are pinned. That can leave one cell's modulus a fifth too high. The moduli are Voigt's averages, an upper bound. Neighbours are counted within 1.32 times the cation's usual distance to its three nearest anions, and their means are over the cations. The mean bond length averages each kind of bond's median. The formation energy is from the elements' crystals and molecules, whose runs had their own cutoff and k-meshes, with no correction. The electrons' responses are plain r²SCAN's. The spectrum is of independent electrons on a finer mesh, with the empty bands raised by HSE06's shift. Tauc's line is fitted where α is 30,000 to 200,000 per cm, and no gap is given where it ends well below the cells' lowest transitions. The index is at 633 nm, from ε∞ in a finite field, with that spectrum's dispersion.", "check_against_measurements": {"summary": "Against measurements on dense films and bulk glasses of oxides and oxynitrides, this method's mean error, and its root-mean-square error in a change, were: density 1% low and 5% (45 cases); Young's modulus 18% low and 21% (29 cases); index 1% high and 3% (34 cases); dielectric constant κ 3% low and 37% (76 cases); Tauc gap 13% low and 23% (31 cases, and 1 with no value). Over amorphous materials of all sorts, they were 1% high and 2% for 50 bond lengths, and 1% high and 13% for 53 coordination numbers. No formation energy or thermal conductivity was compared.", "properties": {"density": {"bar": "met", "least_change_taken_as_resolved": "12%"}, "Young's modulus": {"bar": "missed, with an error in a change of 21% (23% among films), against a bar of 11% and 64% for predicting no change", "least_change_taken_as_resolved": "26%"}, "refractive index": {"bar": "missed, with an error in a change of 4.1% among films, against a bar of 3.5% and 19% for predicting no change", "least_change_taken_as_resolved": "7%"}, "dielectric constant κ": {"bar": "missed, with an error in a change of 37% (45% among films), against a bar of 15% and 90% for predicting no change", "least_change_taken_as_resolved": "57%"}, "Tauc gap": {"bar": "missed, with an error in a change of 23%, against a bar of 9% and 39% for predicting no change", "least_change_taken_as_resolved": "26%"}, "mean bond length": {"bar": "missed, with an error in a change of 2.7% among films, against a bar of 2% and 22% for predicting no change", "least_change_taken_as_resolved": "4%"}, "mean coordination number": {"bar": "missed, with an error in a change of 13% (15% among films), against a bar of 10% and 69% for predicting no change", "least_change_taken_as_resolved": "17%"}}}, "atoms_in_the_cell": {"Al": 4, "O": 66, "Si": 30}, "density_g_per_cm3": 2.155, "youngs_modulus_gpa": 65.072, "mean_coordination": 4.0, "mean_bond_length_angstrom": 1.632, "formation_energy_ev_per_atom": -2.986, "bulk_modulus_gpa": 33.831, "shear_modulus_gpa": 27.587, "failures": [], "structure_from_the_learned_potential": {"cubic_cell_side_angstrom": 11.587, "positions_angstrom": {"Al": [[8.152, 4.633, 2.285], [10.608, 4.111, 8.487], [8.451, 1.3, 7.625], [4.925, 6.487, 11.214]], "O": [[8.309, 6.398, 1.518], [4.085, 9.614, 6.47], [7.591, 10.917, 3.846], [0.742, 3.526, 0.67], [1.11, 4.288, 5.197], [9.507, 5.397, 8.221], [8.37, 6.527, 10.444], [2.554, 0.978, 9.347], [5.218, 3.435, 5.977], [4.708, 0.487, 0.439], [1.255, 10.381, 10.007], [6.485, 2.269, 11.325], [8.483, 0.592, 9.158], [3.002, 4.918, 6.788], [4.693, 3.892, 8.521], [8.433, 5.58, 3.764], [8.342, 8.73, 0.458], [3.583, 6.348, 0.631], [1.259, 7.115, 1.506], [6.761, 1.95, 4.183], [9.856, 0.136, 6.737], [10.804, 5.791, 0.608], [10.868, 4.015, 10.18], [8.307, 9.555, 9.412], [9.909, 9.996, 4.737], [7.001, 0.823, 1.803], [6.629, 4.149, 1.676], [9.926, 2.447, 7.691], [4.859, 6.454, 9.456], [4.679, 1.008, 5.369], [2.256, 8.129, 10.855], [3.614, 9.487, 9.098], [0.133, 0.572, 8.42], [6.071, 9.382, 8.121], [0.881, 6.666, 6.44], [1.385, 5.646, 10.86], [4.311, 3.001, 1.038], [3.208, 2.29, 7.219], [10.893, 9.015, 6.948], [4.125, 1.07, 2.846], [11.099, 1.414, 1.607], [6.22, 7.363, 0.247], [2.295, 2.048, 4.389], [7.003, 11.214, 11.037], [8.217, 8.332, 3.54], [4.665, 0.066, 8.076], [9.576, 10.201, 2.191], [9.645, 10.8, 11.202], [7.806, 7.384, 8.017], [2.194, 1.366, 1.121], [2.315, 11.414, 6.988], [10.902, 8.541, 0.583], [9.15, 1.299, 3.369], [11.317, 2.763, 3.735], [0.423, 1.224, 10.846], [9.402, 3.496, 2.009], [1.373, 8.323, 8.37], [1.592, 9.116, 5.803], [2.846, 11.008, 4.472], [7.039, 1.611, 6.733], [5.517, 4.679, 10.957], [0.537, 4.347, 7.716], [7.035, 4.978, 8.77], [8.317, 9.668, 6.806], [0.351, 1.8, 6.044], [10.459, 7.191, 2.816]], "Si": [[0.894, 2.741, 4.821], [8.369, 10.974, 10.191], [1.101, 0.364, 9.699], [9.805, 10.041, 6.331], [0.118, 4.72, 11.33], [10.219, 2.286, 2.653], [5.957, 2.013, 5.597], [11.013, 1.277, 7.203], [5.521, 5.007, 9.289], [3.24, 0.833, 7.893], [4.016, 3.684, 7.068], [6.313, 0.757, 0.341], [2.712, 10.26, 5.895], [8.239, 6.076, 8.87], [7.789, 7.257, 0.176], [7.609, 8.964, 8.091], [4.627, 10.014, 7.957], [9.681, 9.595, 0.698], [8.867, 6.937, 3.052], [3.459, 0.917, 4.286], [0.768, 8.226, 6.883], [8.798, 9.861, 3.564], [5.763, 3.507, 0.515], [0.729, 1.913, 0.674], [2.134, 6.787, 0.168], [1.368, 5.099, 6.584], [11.245, 7.152, 1.39], [2.124, 9.077, 9.583], [3.779, 1.492, 1.332], [7.593, 0.872, 3.294]]}}, "structure_relaxed_by_dft": {"cubic_cell_side_angstrom": 11.562, "positions_angstrom": {"Al": [[8.139, 4.62, 2.271], [10.584, 4.097, 8.469], [8.439, 1.309, 7.599], [4.913, 6.469, 11.184]], "O": [[8.284, 6.383, 1.52], [4.088, 9.598, 6.463], [7.557, 10.893, 3.844], [0.719, 3.514, 0.69], [1.108, 4.28, 5.192], [9.5, 5.393, 8.192], [8.359, 6.506, 10.418], [2.535, 0.992, 9.328], [5.203, 3.438, 5.957], [4.698, 0.471, 0.419], [1.254, 10.362, 10.02], [6.475, 2.258, 11.278], [8.478, 0.599, 9.128], [2.997, 4.927, 6.78], [4.68, 3.871, 8.506], [8.431, 5.546, 3.76], [8.339, 8.711, 0.451], [3.58, 6.296, 0.634], [1.266, 7.083, 1.523], [6.727, 1.957, 4.154], [9.823, 0.147, 6.718], [10.769, 5.781, 0.623], [10.82, 4.004, 10.167], [8.334, 9.534, 9.376], [9.892, 9.986, 4.723], [6.994, 0.819, 1.783], [6.615, 4.134, 1.671], [9.908, 2.451, 7.679], [4.842, 6.441, 9.429], [4.664, 1.004, 5.359], [2.266, 8.097, 10.843], [3.607, 9.485, 9.094], [0.125, 0.545, 8.397], [6.066, 9.382, 8.138], [0.853, 6.649, 6.45], [1.369, 5.625, 10.844], [4.3, 2.986, 1.012], [3.181, 2.298, 7.192], [10.862, 9.007, 6.944], [4.123, 1.065, 2.828], [11.075, 1.385, 1.621], [6.205, 7.356, 0.23], [2.292, 2.044, 4.366], [7.001, 11.174, 11.0], [8.194, 8.313, 3.544], [4.657, 0.087, 8.061], [9.545, 10.189, 2.185], [9.648, 10.788, 11.173], [7.785, 7.371, 7.991], [2.185, 1.356, 1.108], [2.308, 11.388, 6.971], [10.899, 8.529, 0.586], [9.121, 1.299, 3.38], [11.284, 2.766, 3.729], [0.4, 1.233, 10.818], [9.383, 3.479, 1.984], [1.365, 8.317, 8.367], [1.587, 9.089, 5.797], [2.838, 10.977, 4.453], [7.029, 1.613, 6.706], [5.523, 4.673, 10.927], [0.548, 4.315, 7.714], [7.023, 4.964, 8.737], [8.285, 9.656, 6.775], [0.357, 1.788, 6.029], [10.434, 7.192, 2.82]], "Si": [[0.893, 2.735, 4.807], [8.373, 10.954, 10.159], [1.088, 0.363, 9.685], [9.777, 10.03, 6.316], [0.1, 4.704, 11.318], [10.192, 2.273, 2.651], [5.939, 2.014, 5.578], [10.992, 1.277, 7.189], [5.511, 4.994, 9.26], [3.224, 0.844, 7.875], [4.002, 3.685, 7.049], [6.304, 0.744, 0.322], [2.711, 10.231, 5.878], [8.226, 6.064, 8.841], [7.775, 7.242, 0.173], [7.598, 8.952, 8.071], [4.622, 10.007, 7.951], [9.674, 9.583, 0.695], [8.847, 6.917, 3.06], [3.452, 0.91, 4.266], [0.758, 8.212, 6.883], [8.77, 9.846, 3.558], [5.757, 3.494, 0.503], [0.716, 1.899, 0.68], [2.135, 6.755, 0.18], [1.363, 5.089, 6.581], [11.227, 7.141, 1.4], [2.124, 9.06, 9.583], [3.77, 1.476, 1.314], [7.565, 0.871, 3.283]]}}, "run_times": ["melt and quench on the learned potential PET-MAD-S 1.6 (with VASP's single points, to correct its pressure), 6 runs (98 to 103 atoms): 4,566 to 10,377 s each on 4 vCPUs (AMD EPYC).", "r²SCAN+rVV10 relaxation in VASP, 6 runs (98 to 103 atoms): 283 to 410 s each on 16 vCPUs (AMD EPYC).", "r²SCAN response to a field in VASP, 4 runs (98 to 103 atoms): 972 to 3,811 s each on 16 vCPUs (AMD EPYC).", "r²SCAN response to a field in VASP (again, by damped steps, as the Born charges had missed their sum rule), 4 runs (98 to 103 atoms): 1,854 to 3,002 s each on 16 vCPUs (AMD EPYC).", "r²SCAN+rVV10 force constants in VASP, 4 runs (98 to 103 atoms): 431 to 641 s each on 16 vCPUs (AMD EPYC, Intel Xeon).", "r²SCAN+rVV10 elastic constants in VASP, 6 runs (98 to 103 atoms): 645 to 1,342 s each on 16 vCPUs (AMD EPYC).", "HSE06 levels in VASP, 4 runs (98 to 103 atoms): 143 to 332 s each on 16 vCPUs (AMD EPYC).", "r²SCAN optical spectrum in VASP, 4 runs (98 to 103 atoms): 437 to 675 s each on 16 vCPUs (AMD EPYC)."]}